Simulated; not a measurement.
{"formula": "SrAg2InGe", "space_group": "Imm2", "property": "surface energy and work function", "of": {"face": "(0 0 1)", "terminations": ["Sr, with Ge at 1.22 Å beneath it as cut", "Ag, with In at 1.63 Å beneath it as cut"]}, "method": {"name": "r²SCAN on a slab", "program": "dft", "known_error": "In our r²SCAN tests, work functions were 0.2 eV too low on average and up to 0.7 (37 faces of 16 crystals), and five elements' mean surface energies within 21% of measurement; compounds' are untested."}, "notes": ["The surface stress is rough: in our test on one face of a metal, it went from 0.8 to 1.9 N/m with the mesh and the thickness.", "The cut breaks 20.2 Sr–Ag (3.42 Å), 10.1 Sr–In (3.69 Å) and 5.1 Ag–Ge (2.57 Å) bonds per nm², besides 10.1 Sr–Ag (3.96 Å) contacts, for the two new faces together.", "The slab's two sides differ, so its energy and stress are their means, and any pair of numbers is in the order of the terminations.", "The slab is bare and stoichiometric. A learned potential (PET-OMat) chose its cut and starting positions, from which r²SCAN relaxed it, with its middle held. A reconstruction may have been missed, and no other thickness was tried."], "values": {"mean_surface_energy_J_per_m2": 0.8, "work_function_eV": [2.34, 3.78], "mean_tensile_surface_stress_averaged_over_directions_N_per_m": 0.4, "outer_atoms_move_out_from_slab_middle_A": [{"Sr": -0.26}, {"Ag": -0.1}]}, "structure": {"cell": {"a": 4.342, "b": 4.557, "c": 11.819}, "sites": [["Sr", "2a", 0, 0, 0], ["Ag", "2a", 0, 0, 0.3858], ["Ag", "2b", 0, 0.5, 0.7259], ["In", "2b", 0, 0.5, 0.2476], ["Ge", "2a", 0, 0, 0.6033]], "relaxed_in": "r²SCAN", "starting_structure": "a calculated one from the Alexandria database", "slab": {"atoms": 15, "thickness_A": 17.7, "surface_cell": {"a": 4.34, "b": 4.56, "gamma": 90.0}}}, "ground_state": {"method": "r²SCAN", "program": "dft", "energy_above_hull_meV_per_atom": 21, "magnetic_order": "none"}, "notes_on_the_results": {"notes": ["Another cut of this face gives 0.87 J/m², as the mean of its two sides."]}, "run_times": {"this_property": ["The learned potential PET-OMat, first guess at the structure, which DFT may not use (5 atoms): 9 s on 4 vCPUs (Intel Xeon).", "The learned potential PET-OMat, screening and relaxations of candidate slabs, 3 runs (at most 112 atoms): from 27 s (1 face) to 2.8 min (12 faces) on 16 vCPUs, summing to 3.8 min.", "r²SCAN relaxation in a fixed cell, 6 runs (cell with vacuum): from 41 s (15 atoms, 72 k-points, 4 steps) to 3.6 min (50 atoms, 16 k-points, 6 steps) on 16 vCPUs (Intel Xeon), summing to 12 min.", "r²SCAN single point, 10 runs: from 14 s (5 atoms, 2,704 k-points) to 6.7 min (40 atoms, 63 k-points, cell with vacuum) on 16 vCPUs, summing to 18 min.", "r²SCAN single point, 2 runs (5 atoms): 2.1 min (1,656 k-points) and 2.2 min (1,716 k-points) on 4 vCPUs (Intel Xeon).", "Together these used 9.3 vCPU-hours.", "These runs were for 6 cuts of its faces together."]}}